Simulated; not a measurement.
{"formula": "TlFeW2O8", "space_group": "P-3m1", "property": "altermagnetism and spin splitting", "method": {"name": "r²SCAN+U (U = 2.5 eV on Fe and 3 eV on W)", "program": "dft", "known_error": "Its classing of a given order agreed with a second analysis for all 137 antiferromagnets in our tests, so it is as sure as the calculated order and structure."}, "notes": ["These values belong to the calculated collinear order, which may well not be the real one, and another order would have others.", "The values leave out spin–orbit coupling.", "The remaining notes are on the crystal's structure and ground state.", "In our tests on oxides, the gap in r²SCAN with a U missed measured ones by 0.5 eV on average, and was about as often too wide as too narrow.", "r²SCAN+U can choose the wrong magnetic order, or give one to a crystal that really has none."], "structure": {"cell": {"a": 5.728, "c": 7.349}, "sites": [["Tl", "1a", 0, 0, 0], ["Fe", "1b", 0, 0, 0.5], ["W", "2d", "1/3", "2/3", 0.2626], ["O", "2d", "1/3", "2/3", 0.0257], ["O", "6i", 0.1621, 0.8379, 0.3392]], "relaxed_in": "r²SCAN+U (U = 2.5 eV on Fe and 3 eV on W)", "starting_structure": "a calculated one from the Open Quantum Materials Database"}, "values": {"is_altermagnet": false, "largest_spin_moment_within_a_sphere_μB": 4.07}, "ground_state": {"method": "r²SCAN+U", "program": "dft", "energy_above_hull_meV_per_atom": 45, "magnetic_order": "antiferromagnetic"}, "notes_on_the_results": {"notes": ["In the calculated order, spins are opposed in 2/3 of the Fe–Fe pairs at 5.73 Å and in all at 7.35 Å. The real crystal's pattern can be another.", "It isn't an altermagnet, since a translation takes one spin's atoms to the other's, which makes the two spins' bands the same at every k-point. None of the orders that were searched is one."]}}